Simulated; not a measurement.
{"formula": "Cs2ZrF6", "space_group": "P-3m1", "property": "spin–orbit splittings at the band edges", "method": {"name": "r²SCAN with spin–orbit coupling", "program": "dft", "known_error": "In our tests on 11 semiconductors with no atom heavier than tellurium, r²SCAN's split-off energies were typically 5% under the measured ones (in Carrier and Wei, arXiv:cond-mat/0403409), while its gaps are usually too narrow, and its spin splittings have had only one test against measurement (Sakano et al., arXiv:1205.3005)."}, "notes": ["The bands, and so the gap, were made self-consistent with spin–orbit coupling, with no atom moved.", "The crystal has an inversion, which with time reversal keeps every level twofold, so no band's spins are split.", "Coordinates of k are in the reciprocal axes of the conventional cell.", "The remaining notes are on the crystal's structure and ground state.", "The gap of a halide in r²SCAN is typically 25 to 35% too narrow, by our tests."], "caution": "The crystal's structure or ground state is in some doubt; see the notes after the results.", "values": {"r²SCAN_gap_without_the_coupling_eV": 7.7, "r²SCAN_gap_with_the_coupling_eV": 7.66, "valence_top_at": "near k = (0, 0, 0.25)", "conduction_bottom_at": "Γ", "valence_spin_splitting_meV": 0, "valence_spin_splitting_coefficient_α_eV_Å": 0, "conduction_split_off_energy_eV": 0.092, "conduction_spin_splitting_meV": 0, "conduction_spin_splitting_coefficient_α_eV_Å": 0}, "structure": {"cell": {"a": 6.4, "c": 4.977}, "sites": [["Cs", "2d", "1/3", "2/3", 0.3023], ["Zr", "1a", 0, 0, 0], ["F", "6i", 0.1521, 0.8479, 0.7771]], "relaxed_in": "r²SCAN", "starting_structure": "a measured one from the Crystallography Open Database"}, "ground_state": {"method": "r²SCAN", "program": "dft", "energy_above_hull_meV_per_atom": 0, "magnetic_order": "none"}, "notes_on_the_results": {"notes": ["Without the coupling, the conduction edge at Γ has three levels within 33 meV. With it, the second pair of levels there lies 32 meV higher than the first, and the third 111 meV higher. That fits one threefold level which the crystal field has split, with a split-off energy of 92 meV, though the levels' orbitals weren't examined.", "Without the coupling, the valence edge isn't a threefold level that lies clear of the other bands, so it gets no split-off energy.", "The remaining notes are on the crystal's structure and ground state.", "Learned potentials relaxed some other structures of this formula and put them higher, and DFT didn't calculate them, so one may still be lower."]}, "run_times": {"this_property": ["r²SCAN+SOC single point with band energies (9 atoms, 60 k-points, with a search for the band edges over many further k-points): 7 s on 16 vCPUs (AMD EPYC)."]}}